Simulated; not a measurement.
{"formula": "Rb2TlBiF6", "space_group": "P2_1/c", "property": "Bader charges", "method": {"name": "r²SCAN, with Bader's analysis of the density", "program": "our DFT code", "known_error": "In our tests on over 100 crystals, our DFT code's and VASP's mean charges of an element differed by 0.01 e in the median, and by about 0.3 e at most, in perchlorates, where our DFT code's match a calculation with all the electrons."}, "notes": ["A Bader charge is not an oxidation state: in a salt it's usually smaller, and in an alloy it also counts how the atoms share the space.", "Our own script averages the atoms' charges, and gives any maximum of the density on a bond between two like atoms of a non-metal or metalloid to those atoms.", "The values leave out spin–orbit coupling.", "The remaining notes are on the crystal's structure and ground state.", "Without spin–orbit coupling, the gap in r²SCAN of a compound of Pb, Bi or Po can be far wider than the real one, as it is in PbTe and Bi₂Te₃.", "With spin–orbit coupling a gap in r²SCAN is usually too narrow, so it needn't be nearer the real one than the gap without."], "caution": "The crystal's structure or ground state is in some doubt; see the notes after the results.", "values": {"mean_charges_e": {"Rb": 0.91, "Tl": 0.87, "Bi": 2.2, "F": -0.82}, "mean_basin_volumes_Å3": {"Rb": 27.3, "Tl": 30.6, "Bi": 17.7, "F": 18.5}}, "structure": {"cell": {"a": 6.621, "b": 6.92, "c": 11.394, "beta": 124.44}, "sites": [["Rb", "4e", 0.2266, 0.0534, 0.746], ["Tl", "2a", 0, 0, 0], ["Bi", "2d", 0.5, 0, 0.5], ["F", "4e", 0.1757, 0.1811, 0.451], ["F", "4e", 0.2536, 0.7354, 0.4282], ["F", "4e", 0.3894, 0.0583, 0.2751]], "relaxed_in": "r²SCAN", "starting_structure": "a calculated one from the Alexandria database"}, "ground_state": {"method": "r²SCAN", "program": "our DFT code", "energy_above_hull_meV_per_atom": 36, "magnetic_order": "none"}, "notes_on_the_results": {"notes": ["The remaining notes are on the crystal's structure and ground state.", "Learned potentials relaxed some other structures of this formula and put them higher, and DFT didn't calculate them, so one may still be lower."]}, "run_times": {"this_property": ["Our DFT code, r²SCAN single point with Bader charges (20 atoms, 96 k-points): 22 s on 16 vCPUs (Intel Xeon)."]}}